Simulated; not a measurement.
{"formula": "KClO3", "space_group": "P2_1/m", "property": "relaxed structure and ground state", "method": {"name": "rev-vdW-DF2", "program": "VASP 6.6.1", "in_general": "The crystal is relaxed with density functional theory in VASP, a plane-wave PAW code, using rev-vdW-DF2, a nonlocal van der Waals functional, with spin. DFT starts from a learned potential's guess (PET-MAD or PET-OMat) where that lies near the starting structure, and from the starting structure too where the guess goes far. A few collinear magnetic orders are tried wherever a moment survives, and the relaxation keeps the starting symmetry unless such an order lowers it. All this is at 0 K, for perfectly ordered crystals, without zero-point energy, spin–orbit coupling or a Hubbard U. VASP gives the energies, forces and stresses, and our own optimiser moves the atoms and the cell, with the stress corrected for the finite cutoff."}, "structure": {"cell": {"a": 4.653, "b": 5.585, "c": 6.946, "beta": 108.51}, "sites": [["K", "2e", 0.1474, 0.25, 0.2925], ["Cl", "2e", 0.4504, 0.25, 0.8266], ["O", "2e", 0.7918, 0.25, 0.8832], ["O", "4f", 0.34, 0.0329, 0.6939]], "relaxed_in": "rev-vdW-DF2", "starting_structure": "a measured one from the Crystallography Open Database", "before_relaxation": {"space_group": "P2_1/m", "cell": {"a": 4.63, "b": 5.568, "c": 6.968, "beta": 108.37}, "sites": [["K", "2e", 0.1469, 0.25, 0.2914], ["Cl", "2e", 0.4465, 0.25, 0.8255], ["O", "2e", 0.7844, 0.25, 0.8835], ["O", "4f", 0.3399, 0.0361, 0.6943]]}}, "values": {"volume_Å3_per_atom": 17.12, "density_g_per_cm3": 2.38, "formation_energy_eV_per_atom": -0.832, "band_gap_eV": 5.32, "least_direct_gap_eV": 5.32, "magnetic_order": "none"}, "measured": ["Measured at an unlisted temperature: a = 4.630 Å, b = 5.568 Å, c = 6.968 Å and β = 108.37° (Acta Crystallographica B 37, 913, 1981; COD 2106873). The relaxed volume is 0.4% larger. In the measured cell, the relaxed fractional coordinates put every atom within 0.04 Å of its measured place."], "notes_on_the_results": {"notes": ["Relaxed KClO₃: space group P2_1/m, 10 atoms in the primitive cell, 17.12 Å³ per atom, 2.38 g/cm³", "Neighbours: K has 9 O at 2.79 to 3.10 Å. Cl has 3 O at 1.51 Å. O1 has 1 Cl at 1.51 Å and 3 K (1 at 2.80 and 2 at 3.10 Å). O2 has 1 Cl at 1.51 Å and 3 K (1 at 2.79, 1 at 2.84 and 1 at 2.91 Å).", "Formation energy: −0.832 eV per atom, from bcc K (space group Im-3m), Cl₂ molecules and O₂ molecules.", "Magnetism: no moments survive from a start with parallel spins.", "Band gap (rev-vdW-DF2): 5.32 eV, direct, at a point near k = (0.5, 0.28, −0.49). The valence bands are as high at a point near k = (0.5, 0.19, −0.5), to within 0.01 eV. Here k is in the reciprocal axes of the conventional cell."]}, "run_times": {"this_calculation": ["VASP, rev-vdW-DF2 single point, 2 runs (10 atoms): 37 s (30 k-points, spin-polarised, light settings) and 61 s (144 k-points) on 16 vCPUs (Intel Xeon).", "The learned potential PET-OMat, finite-difference Hessian to precondition DFT's relaxation (10 atoms): 15 s on 4 vCPUs (AMD EPYC).", "VASP, rev-vdW-DF2 relaxation (10 atoms, 30 k-points, 6 steps): 2.3 min on 16 vCPUs (Intel Xeon).", "VASP, rev-vdW-DF2 single point with band energies (10 atoms, 48 k-points, bands at 200 k-points): 1.9 min on 16 vCPUs (Intel Xeon).", "Together these used 95 vCPU-minutes."]}}